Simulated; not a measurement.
{"formula": "Co3SnN", "space_group": "Fd-3m", "property": "electric field gradients and quadrupole couplings", "method": {"name": "r²SCAN", "program": "dft", "known_error": "In our tests on 74 crystals, none a known magnet or with a U, 83 quadrupole couplings lay typically 10% from the measured ones, but small ones can be far off, and in four salts with nearly degenerate d orbitals Fe's Mössbauer splittings were mostly 1.6 to 3 times too large."}, "notes": ["The gradients are for atoms at rest. Vzz is the tensor's principal value of largest size. A coupling is the size of eQVzz/h, for the isotope's tabulated quadrupole moment Q (Stone, IAEA, INDC(NDS)-0833, 2021).", "Spin–orbit coupling is left out, which can move the gradients at and beside Sn. In our tests it moved some heavy elements' by next to nothing, and Bi's in Bi₂Se₃ by over half.", "The remaining notes are on the crystal's structure and ground state.", "A non-collinear magnetic order, of which none was calculated, may be lower.", "r²SCAN can give a metal moments that are too large, or that the real one lacks, and can choose the wrong order.", "r²SCAN puts the magnetic metals Cr, Fe and Co too low in energy beside many of their compounds, so this crystal's energy above the hull may be too high."], "caution": "Some of these results are doubtful; see the notes after them.", "structure": {"origin_choice": 2, "cell": {"a": 9.965}, "sites": [["Co", "48f", 0.4364, 0.125, 0.125], ["Sn", "16c", 0, 0, 0], ["N", "16d", 0.5, 0.5, 0.5]], "relaxed_in": "r²SCAN", "starting_structure": "a calculated one from the Open Quantum Materials Database"}, "values": {"sites": {"Co": {"Vzz_1e21_V_per_m2": 3.47, "asymmetry": 0.26, "isotope": "59Co", "quadrupole_coupling_size_MHz": 35.2, "highest_NQR_line_MHz": 7.49}, "Sn": {"Vzz_1e21_V_per_m2": 38.1, "asymmetry": 0.04}, "N": {"Vzz_1e21_V_per_m2": 0.45, "asymmetry": 0.57, "isotope": "14N", "quadrupole_coupling_size_MHz": 0.224, "highest_NQR_line_MHz": 0.2}}}, "ground_state": {"method": "r²SCAN", "program": "dft", "energy_above_hull_meV_per_atom": 42, "magnetic_order": "antiferromagnetic"}, "notes_on_the_results": {"notes": ["By Löwdin's projections, Co's d orbitals hold 7.88 electrons, and dxy + dx²−y² − (dxz + dyz)/2 − dz² is +0.44, with z along the axis of Vzz. These counts move charge from anions to cations, so they compare only between sites with like neighbours, and to about 0.03 electron. A positive imbalance makes Vzz more positive, but uneven p orbitals, which aren't counted, often outweigh it.", "At Sn and N, a coarser mesh of k-points may change the gradient by up to a quarter, or by 0.04 × 10²¹ V/m² where it is small.", "The gradients are those of the magnetic state, whose order, uneven filling of the orbitals or slight distortion can give a site a gradient or an asymmetry that the structure's symmetry forbids. Where it makes a site's atoms differ, the largest is given. Vzz runs from +3.16 to +3.47 at Co. An NQR line leaves out the hyperfine field of that order, which would split it.", "The remaining notes are on the crystal's structure and ground state.", "In its magnetic order, a distortion strains the crystal by up to 0.3% and shifts atoms by up to 0.01 Å, which is averaged out in the structure that is given."]}, "run_times": {"this_property": ["r²SCAN single point with electric field gradients, 2 runs (20 atoms, spin-polarised): 1.7 min (7×7×7 k-mesh) and 4.2 min (9×9×9 k-mesh) on 16 vCPUs (AMD EPYC).", "r²SCAN single point (20 atoms, 7×7×7 k-mesh, spin-polarised): 3.8 min on 16 vCPUs (Intel Xeon).", "Together these used 2.6 vCPU-hours."]}}